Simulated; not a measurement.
{"formula": "HfTiCSe", "space_group": "P6_3mc", "property": "optical response and colour of a metal", "method": {"name": "r²SCAN", "program": "dft", "known_error": "In our tests on 21 metals, its reflectance near 633 nm missed the measured one by 4 percentage points in the median, but by 19 to 28 in copper, TiN and AuAl₂, and in an earlier test by 38 in VN."}, "notes": ["The spectrum is that of independent particles, without local fields or spin–orbit coupling. The free electrons' damping isn't calculated, but taken as 0.1 eV. The transitions between bands are smeared by 0.1 eV, and their lifetimes, which would smooth peaks and dips, are left out.", "A reflectance is a flat surface's at normal incidence, and the colour is that of its mirror reflection in daylight. They and ε are means over polarisations. The film is free-standing and has that mean ε, and the sunlight is AM1.5G. The sphere is far smaller than the wavelength, and a value for a range is a mean over photon energy. The dip is the lowest clear local minimum from 390 to 750 nm, and its place is only rough.", "The lowest plasmon is taken as the first energy at which ε₁ rises through zero with an ε₂ under 2, or under 5 if that zero is sharp. The strongest peak of energy loss can lie far higher. Over 8 eV ε₁ often grazes zero, so the plasmon can be many eV wide, and another zero could have counted. Its energy hasn't been tested against measurement."], "structure": {"cell": {"a": 3.362, "c": 12.003}, "sites": [["Hf", "2b", "1/3", "2/3", 0], ["Ti", "2b", "1/3", "2/3", 0.3121], ["C", "2a", 0, 0, 0.401], ["Se", "2b", "1/3", "2/3", 0.6618]], "relaxed_in": "r²SCAN", "starting_structure": "a calculated one from the Open Quantum Materials Database"}, "values": {"unscreened_plasma_energy_of_free_electrons_eV": 2.8, "least_unscreened_plasma_energy_over_polarisations_eV": 2.31, "polarisation_of_plasmon_and_onset": "across c", "lowest_plasmon_eV": 21.07, "interband_onset_eV": null, "reflectance_percent": {"450 nm": 30, "550 nm": 37, "633 nm": 47, "650 nm": 49}, "permittivity_at_633_nm": {"ε1": -0.14, "ε2": 9.9}, "dip_in_reflectance": {"wavelength_nm": 440, "reflectance_percent": 30}, "interband_ε2": {"0.5 eV": 46, "0.75 eV": 39, "1 eV": 35, "1.25 eV": 29, "1.5 eV": 19, "2 eV": 9.5, "3 eV": 8.2, "5 eV": 13}, "plasmonic_quality_−ε1/ε2_at_633_nm": 0.01, "colour_CIELAB": {"L*": 69, "a*": 5, "b*": 9, "C*": 10}, "sunlight_absorbed_by_an_opaque_piece_percent": 49, "daylight_through_a_10_nm_film_percent": 44, "width_of_hyperbolic_range_eV": 0.0, "absorption_of_a_small_sphere_in_water_um2_per_um3": {"400 to 700 nm": 19, "700 to 1350 nm": 6.1}, "mean_interband_ε2_from_800_to_2500_nm": 33}, "ground_state": {"method": "r²SCAN", "program": "dft", "energy_above_hull_meV_per_atom": 12, "magnetic_order": "none"}, "notes_on_the_results": {"notes": ["The free electrons' plasma energy is 2.80 eV (3.0 across c and 2.3 along c). The plasmon is given for light polarised across c, where the crystal conducts best. That polarisation's ε₁ first rises through zero at 0.65 eV, but with an ε₂ of 47 that is too damped to count as a plasmon. The lowest zero that is sharp, or has little loss, is the plasmon at 21.07 eV.", "Up to 8 eV, the mean ε₂ of the transitions between bands has a local peak of 13 at 5.1 eV. For light polarised across c, the ε₂ of the transitions between bands is already over 1 at 0.3 eV, the lowest energy that is looked at, so no onset is given. A clear window, in which it stays under 1 just above the plasmon, is looked for only where the plasmon lies under 5 eV.", "At 633 nm, by axis, ε is −3.7 + 9.1i across c and 7.0 + 12i along c. Depending on the polarisation, it reflects 51% across c and 39% along c, a contrast of 12 points.", "Between 0.5 and 5 eV, a small sphere of it in water absorbs with its most prominent peak at 2.60 eV, where its cross-section for each volume is 22 μm² per μm³ and ε is 1.4 + 6.4i for the polarisation that absorbs most. By 5 eV that cross-section has risen further, to 33. The sphere's plasmon needs ε₁ near −3.5 and a small ε₂.", "From 0.90 eV to 2.22 eV, ε₁ is negative for one polarisation and positive for another, and that is the widest of several such stretches. But to count as hyperbolic it has to be larger in size than ε₂ in both, and no such range is 0.05 eV wide. Within that stretch it comes nearest at 1.87 eV, where ε is −5.1 + 10i across c and 6.1 + 12i along c."]}, "run_times": {"this_property": ["r²SCAN single point with independent-particle optics (8 atoms, 676 k-points, 116 bands, k·p interpolation between the k-points): 67 s on 4 vCPUs (AMD EPYC)."]}}